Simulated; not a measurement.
{"formula": "TiMoAl6", "space_group": "P4/mmm", "property": "electric field gradients and quadrupole couplings", "method": {"name": "r²SCAN", "program": "dft", "known_error": "In our tests on 74 crystals, 83 quadrupole couplings of various elements lay typically 10% from the measured ones, and within 25% four times in five, though small ones can be far off."}, "notes": ["The gradients are for atoms at rest. Vzz is the tensor's principal value of largest size. A coupling is the size of eQVzz/h, for the isotope's tabulated quadrupole moment Q (Stone, IAEA, INDC(NDS)-0833, 2021). A site's number counts its element's sites in the structure's order."], "caution": "Some of these results are doubtful; see the notes after them.", "structure": {"cell": {"a": 3.795, "c": 8.414}, "sites": [["Ti", "1a", 0, 0, 0], ["Mo", "1d", 0.5, 0.5, 0.5], ["Al", "1b", 0, 0, 0.5], ["Al", "1c", 0.5, 0.5, 0], ["Al", "4i", 0, 0.5, 0.2482]], "relaxed_in": "r²SCAN", "starting_structure": "a calculated one from the Materials Project"}, "values": {"sites": {"Ti": {"Vzz_1e21_V_per_m2": -2.55, "asymmetry": 0.0, "isotope": "49Ti", "quadrupole_coupling_size_MHz": 15.2, "highest_NQR_line_MHz": 3.26}, "Mo": {"Vzz_1e21_V_per_m2": -14.4, "asymmetry": 0.0, "isotope": "95Mo", "quadrupole_coupling_size_MHz": 7.65, "highest_NQR_line_MHz": 2.29}, "Al1": {"Vzz_1e21_V_per_m2": 3.38, "asymmetry": 0.0, "Vzz_axis": "along c", "isotope": "27Al", "quadrupole_coupling_size_MHz": 12.0, "highest_NQR_line_MHz": 3.59}, "Al2": {"Vzz_1e21_V_per_m2": 3.48, "asymmetry": 0.0, "Vzz_axis": "along c", "isotope": "27Al", "quadrupole_coupling_size_MHz": 12.3, "highest_NQR_line_MHz": 3.7}, "Al3": {"Vzz_1e21_V_per_m2": -0.82, "asymmetry": 0.77, "Vzz_axis": "along c", "isotope": "27Al", "quadrupole_coupling_size_MHz": 2.91, "highest_NQR_line_MHz": 0.799}}}, "ground_state": {"method": "r²SCAN", "program": "dft", "energy_above_hull_meV_per_atom": 0, "magnetic_order": "none"}, "notes_on_the_results": {"notes": ["By Löwdin's projections, Al1's p orbital along the axis of Vzz holds 0.54 electrons, and the two across it 0.71 each on average; Al2's p orbital along the axis of Vzz holds 0.58 electrons, and the two across it 0.80 each on average; Al3's p orbital along the axis of Vzz holds 0.82 electrons, and the two across it 0.73 each on average. These counts move charge from anions to cations, so they compare only between sites with like neighbours, and to about 0.03 electron. In our tests such counts followed large changes of a gradient, but not always those of about 10%.", "At Ti and Mo, a coarser mesh of k-points may change the gradient by up to a quarter, or by 0.04 × 10²¹ V/m² where it is small."]}, "run_times": {"this_property": ["r²SCAN single point with electric field gradients (8 atoms, 3,150 k-points): 6 s on 16 vCPUs (AMD EPYC).", "r²SCAN single point with electric field gradients (8 atoms, 1,568 k-points): 13 s on 4 vCPUs (AMD EPYC).", "r²SCAN single point (8 atoms, 726 k-points): 8 s on 4 vCPUs (AMD EPYC).", "Together these used 3.0 vCPU-minutes."]}}